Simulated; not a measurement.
{"formula": "CuGa3As2Se2", "space_group": "P-4m2", "property": "point defect", "of": {"defect": "As vacancy"}, "method": {"name": "r²SCAN supercell at one k-point, searched from several starting structures in PBEsol, corrected for its size, and set against HSE06's band edges", "program": "VASP 6.6.1, with our DFT code for the band edges and the permittivity, and pydefect 0.10.1 for the correction", "known_error": "Seven anion vacancies' levels were 0.6 eV from measured ones on average; formation energies were 0.5 eV off for Schottky and Frenkel pairs, nearly all in halides, and a like calculation of neutral oxygen vacancies was 0.8 eV off."}, "notes": ["Charges from +3 to −3 were calculated, in a supercell of 64 atoms whose images lie 11.2 Å apart. There, at one mean-value k-point, away from Γ, VASP relaxed 19 defect structures with PBEsol, and then, with r²SCAN, the best at each charge that the defect held. A relaxation stops, often at its first step in the second functional, once it is predicted to gain under 4 meV more in the first or 8 meV in the second, and that gain is counted. One that runs out of steps may have up to 50 meV left. The size correction (after Kumagai and Oba) uses a static permittivity of 11.5 to 12.3 by axis, from our DFT code's perturbation theory with r²SCAN. That functional gives this crystal a direct gap of only 0.30 eV, so the permittivity is a rough one, from a coarse k-mesh that avoids the points of high symmetry.", "The remaining notes are on the crystal's structure and ground state.", "r²SCAN puts Cu's and Ag's filled d levels too high, so such a compound's gap is typically 0.6 to 1.1 eV too narrow, and can close."], "caution": "Some of these results are doubtful; see the notes after them.", "structure": {"cell": {"a": 3.976, "c": 11.282}, "sites": [["Cu", "1a", 0, 0, 0], ["Ga", "1d", 0, 0, 0.5], ["Ga", "2f", 0.5, 0.5, 0.2484], ["As", "2g", 0, 0.5, 0.3737], ["Se", "2g", 0, 0.5, 0.8801]], "relaxed_in": "r²SCAN", "starting_structure": "a calculated one, made by putting other elements into a structure from the Materials Project or the Crystallography Open Database and relaxing it with the learned potential PET-OMat"}, "values": {"host_band_gap_eV": 0.97, "stable_charges": [1, -1], "further_charges_may_be_stable": true, "transition_levels": [{"charges": "+1/-1", "above_valence_band_eV": 0.4, "below_conduction_band_eV": 0.57}], "formation_energy_with_fermi_level_at_valence_band_top_eV": {"+1": 2.47, "-1": 3.28, "-2": 4.5, "-3": 5.7}, "formation_energy_with_fermi_level_in_mid_gap_eV": 2.79, "growth_for_these_energies": {"favours_the_defect": "most", "chemical_potentials_from_elements_at_0_K_eV": {"As": -0.43}, "in_equilibrium_with": ["the phases into which the crystal would decompose, in its place", "elemental Cu", "solid GaAs from the Materials Project", "solid GaSe from the Materials Project"]}, "opposite_growth": {"chemical_potentials_from_elements_at_0_K_eV": {"As": 0.0}, "in_equilibrium_with": ["the phases into which the crystal would decompose, in its place", "elemental As"], "adds_to_formation_energy_eV": 0.43}}, "ground_state": {"method": "r²SCAN", "program": "our DFT code", "energy_above_hull_meV_per_atom": 9, "magnetic_order": "none"}, "notes_on_the_results": {"notes": ["Aligned by the mean electrostatic potential, HSE06's valence-band top lies 0.48 eV below r²SCAN's, and its conduction-band bottom 0.21 eV above r²SCAN's, whose gap is 0.29 eV with the supercell's settings. Unless it is said below, a deep level stays put while those edges move, so its depth changes by that edge's shift.", "The level (+1/−1) takes more than one electron at once (negative U), and there the charge 0 lies 0.35 eV higher by a hydrogen-like estimate.", "At a charge of +1, its 4 nearest Ga (at first 2.44 Å away) move by up to 0.6 Å outwards and 0.4 Å inwards. At a charge of −1, its 4 nearest Ga (at first 2.44 Å away) move about 0.4 Å inwards.", "At a charge of −3 it or the atoms near it can rearrange, but the best such structure that was found misses being stable by 0.48 eV where it comes nearest: its 4 nearest Ga (at first 2.44 Å away) move about 0.6 Å inwards.", "These energies put the crystal 9 meV per atom above its competing phases of other formulas, which is within the functional's error, so it is taken as level with them, which narrows the chemical potentials' range or fixes them.", "With the Fermi level at the valence-band top, Se on As's site and a distant vacancy of Se together cost 0.5 eV less, so there this vacancy may turn into such a pair."]}, "run_times": {"this_property": ["Our DFT code, r²SCAN single point (8 atoms, 50 k-points): 9 s on 4 vCPUs (AMD EPYC).", "Our DFT code, HSE06 single point with band energies, 2 runs (8 atoms, 147 k-points): 71 s (bands at 2 k-points) and 2.4 min (bands at 5 k-points) on 16 vCPUs (AMD EPYC).", "Our DFT code, HSE06 single point (8 atoms, 147 k-points): 47 s on 16 vCPUs (AMD EPYC).", "Our DFT code, r²SCAN single point with band energies (8 atoms, 150 k-points, bands at 4 k-points): 14 s on 4 vCPUs (AMD EPYC).", "Our DFT code, r²SCAN DFPT permittivity and Born charges with their ground state (8 atoms, 50 k-points): 4.5 min on 4 vCPUs (AMD EPYC).", "Our DFT code, r²SCAN DFPT Γ-point phonons with their ground state (8 atoms, 50 k-points): 24 min on 4 vCPUs (AMD EPYC).", "pydefect, finite-size charge corrections, 20 runs: 2 to 3 s each on 4 vCPUs (AMD EPYC), summing to 46 s.", "Its runs, timed or not, include those on the perfect crystal, and any on an element, but not those behind its hull of competing phases."]}}